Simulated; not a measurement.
{"formula": "TiVZn", "space_group": "P2_1/m", "property": "magnetic ground state among collinear orders", "method": {"name": "r²SCAN", "program": "dft", "known_error": "On metals of V to Ni other than oxides and halides in our tests, it told rightly whether a magnet has a net moment or is an antiferromagnet in 82 of 96, made strong magnets' net moments 14% too large on average, and gave moments to 13 of 22 that have no magnetic order. Its competing phases and elements may have used any of our builds. Put on one zero, their energies agreed within 0.13 meV per atom in nine of ten, but about one magnetic run in fifty ended in another state."}, "notes": ["The moments are spins alone, and a site's is that within a sphere whose radius is about 0.4 of its atom's shortest bond.", "Plain r²SCAN's moments in the antiferromagnetic metals that we tested were about right where the measured ones are large, but 1 to 2 μB too high where those are about 2 μB or less. Plain r²SCAN also gives moments, small or large, to many metals that have no magnetic order."], "caution": "Some of these results are doubtful; see the notes after them.", "structure": {"cell": {"a": 2.81, "b": 4.318, "c": 7.423, "beta": 94.25}, "sites": [["Ti", "2e", 0.0059, 0.25, 0.2462], ["V", "2e", 0.664, 0.25, 0.5688], ["Zn", "2e", 0.462, 0.25, 0.9084]], "relaxed_in": "r²SCAN", "starting_structure": "a calculated one from the Alexandria database"}, "values": {"magnetic_order": "antiferromagnetic", "kind_of_order_is_decided_in_this_method": true, "net_moment_μB_per_formula_unit": 0.0, "site_moments_μB": {"Ti": [0.41, -0.41], "V": [1.31, -1.31]}, "list_of_orders": [{"order": "the ground state's order (spins opposed in all of the V–V pairs at 2.53 Å, none of the Ti–V pairs at 2.65 Å, all of the V–V pairs at 2.81 Å and none of the Ti–Ti pairs at 4.24 Å)", "energy_meV_per_magnetic_atom": -106}, {"order": "spins opposed in all of the V–V pairs at 2.53 Å, none of the Ti–V pairs at 2.65 Å, all of the V–V pairs at 2.81 Å and all of the Ti–Ti pairs at 4.24 Å", "energy_meV_per_magnetic_atom": -95}, {"order": "spins opposed in all of the V–V pairs at 2.53 Å, all of the Ti–V pairs at 2.65 Å, none of the V–V pairs at 2.81 Å and all of the Ti–Ti pairs at 4.24 Å (0.3 μB on Ti)", "energy_meV_per_magnetic_atom": -74}, {"order": "Ti opposed to V (spins opposed in none of the V–V pairs at 2.53 Å, all of the Ti–V pairs at 2.65 Å, none of the V–V pairs at 2.81 Å and none of the Ti–Ti pairs at 4.24 Å) (0.4 μB on V)", "energy_meV_per_magnetic_atom": -15.1}, {"order": "parallel spins (0.1 μB on Ti and 0.2 μB on V)", "energy_meV_per_magnetic_atom": 0}]}, "ground_state": {"method": "r²SCAN", "program": "dft", "energy_above_hull_meV_per_atom": 44}, "notes_on_the_results": {"notes": ["By their coarse meshes of k-points, the list's energies can be several meV off.", "Spins are opposed in all of the V–V pairs at 2.53 Å and in all at 2.81 Å. The spins form (100) layers 0.9 to 1.9 Å apart, two up and two down.", "This is the lowest state found from 33 collinear starts. The list's distances and energies, per V, are from rougher runs with fewer k-points, on one structure close to the final one. With the two compared states relaxed and with the full k-points, this state lies 55 meV per V below the state that parallel spins led to. Some spins of a parallel start turned over by themselves, so there is no relaxed parallel state to compare with. The list leaves out further states, from −10.1 up."]}}